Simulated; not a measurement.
{"formula": "Ti3Ni4P4", "space_group": "Pm", "property": "orbital make-up of the electronic states", "method": {"name": "r²SCAN, with Löwdin's projections of the states", "program": "our DFT code", "known_error": "In our tests on 61 crystals, our DFT code and VASP agreed within 0.05 eV on a centre and 1 point on a share nine times in ten, but another choice of orbitals often changes a share by 10 to 60% of itself, and typically moves a centre by 0.1 eV, or by 0.3 for an early metal's d and 0.7 for a metal's p."}, "notes": ["Our DFT code projects the states on free atoms' orbitals, made orthogonal by Löwdin's method, and our own script averages over energy, so counts and shares are approximate.", "A shell's centre is the mean energy of the middle 80% of its filled states, over all its element's atoms, and its marks are the means around their 10% and 90% points. Its count includes its share of the bonds, so a formally empty shell has one too.", "Energies are from the Fermi level, and states are counted down to −12 eV, or −17 for Ti 3d and P 3p. A shell may have gaps between its marks, so its centre is a mean and needn't be a level. Weight in a distant band can pull a mark far out, and the centre too.", "Densities of states are of both spins, and are converged to about 5%, except beside narrow peaks and in dips. Those at the Fermi level are averaged over about 0.1 eV, so beside a steep edge they take in its tail.", "The rest of the states lies in shells that aren't named, such as most elements' outer s, or in no orbital, as between the atoms. Most metals' empty p shells aren't projected on, so their neighbours' counts and shares take in part of that weight."], "structure": {"cell": {"a": 5.988, "b": 3.542, "c": 6.785, "beta": 90.17}, "sites": [["Ti", "1a", 0, 0, 0], ["Ti", "1a", 0.4955, 0, 0.85], ["Ti", "1b", 0.5505, 0.5, 0.4887], ["Ni", "1a", 0.3922, 0, 0.2319], ["Ni", "1a", 0.8859, 0, 0.6092], ["Ni", "1b", 0.1685, 0.5, 0.7271], ["Ni", "1b", 0.6647, 0.5, 0.1121], ["P", "1a", 0.2579, 0, 0.5403], ["P", "1a", 0.7781, 0, 0.2955], ["P", "1b", 0.2845, 0.5, 0.0544], ["P", "1b", 0.7908, 0.5, 0.7966]], "relaxed_in": "r²SCAN", "starting_structure": "a calculated one from the Open Quantum Materials Database"}, "values": {"filled_shells": {"Ti 3d": {"electrons_per_atom": 3.0, "centre_eV": -2.63, "lower_mark_eV": -7.0, "upper_mark_eV": -0.6}, "Ni 3d": {"electrons_per_atom": 8.8, "centre_eV": -2.73, "lower_mark_eV": -4.9, "upper_mark_eV": -1.2}, "P 3p": {"electrons_per_atom": 3.9, "centre_eV": -4.83, "lower_mark_eV": -6.9, "upper_mark_eV": -1.6}}, "states_at_the_fermi_level_per_eV_per_atom": 0.24, "mean_states_per_eV_per_atom_in_ranges_from_the_fermi_level": {"−1.5 to 0 eV": 0.61, "−0.3 to 0 eV": 0.18, "0 to 0.3 eV": 0.59, "0 to 1.5 eV": 0.63}, "shares_at_the_fermi_level_percent": {"Ti 3d": 54, "Ni 3d": 30, "P 3p": 10, "the rest": 6}, "states_at_the_fermi_level_per_eV_per_atom_of_its_element": {"Ti 3d": 0.47, "Ni 3d": 0.2, "P 3p": 0.064}}, "ground_state": {"method": "r²SCAN", "program": "our DFT code", "energy_above_hull_meV_per_atom": 0, "magnetic_order": "none"}, "notes_on_the_results": {"notes": ["Within 1.5 eV of the Fermi level the density of states, per eV and atom and averaged over about 0.1 eV, is highest (0.97) at −0.65 eV. Within 1.5 eV of the Fermi level it is lowest (0.17) at −0.10 eV."]}, "run_times": {"this_property": ["Our DFT code, r²SCAN single point with density of states (11 atoms, 360 k-points, 2,090-point k-mesh for the density of states): 72 s on 16 vCPUs (AMD EPYC)."]}}